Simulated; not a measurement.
{"material": "amorphous Tb₀.₇P₀.₃O₁.₁N₀.₄₇ on GaN", "family": "amorphous insulators on GaN and silicon carbide", "design": {"channel": "GaN", "host": "Tb", "guest": "P", "share": 0.3, "nitrogen": 0.3}, "what": "one periodic stack of amorphous Tb₀.₇P₀.₃O₁.₁N₀.₄₇ and GaN(0001), with two interfaces", "formula": "Ga120Tb30H18N143O52P13", "method": "Quenched from the melt with the learned potential PET-MAD, and partly relaxed in r²SCAN (our DFT code) with the channel's inner planes held. The barriers use this stack's line-up, HSE06 edges for the channel, and dielectric-dependent PBE0 edges for the vibrating glass. The channel is two mirrored halves, whose backs are capped with hydrogen and face each other across a gap.", "check_against_measurements": {"summary": "Barriers for holes were compared with 18 photoemission values from three groups, mostly of simple oxides on GaN. A change of insulator within one group's values was 0.63 eV off, against 1.03 eV for predicting no change, but among the metal oxides alone it was hardly better than predicting no change. Barriers for electrons failed the same check (1.6 eV off, no better than no change), and oxynitrides, the interface's own dipole and the other properties are unchecked.", "properties": {"barrier for holes": {"bar": "missed, with an error in a change of 0.63 eV, where 0.5 was allowed and predicting no change gives 1.03", "least_change_taken_as_resolved": "0.65 eV"}}, "failed": {"barrier for electrons": "an error in a change of 1.63 eV, against a bar of 0.50 and 1.60 for predicting no change"}}, "known_limit": "Against 12 measured cases on GaN and SiC, ten of this method's conduction edges were within about 0.8 eV, as often high as low. MgO's was about 3 eV too low, and that of an oxide of Al and Ti 1.5 eV too high. So a change in the barrier for electrons between insulators was no better than predicting none. Where our DFT code holds a lanthanide's 4f shell in the core, it uses pslibrary's PAW files with an added f projector. That projector was set by agreement with VASP, so a repeat in VASP isn't wholly independent.", "caveats": ["The learned potential treated Tb as Y. DFT has Tb with its 4f shell in the core, so the edges leave out any 4f levels.", "By our own rule, a cell is partly crystallised if its cations' strongest Bragg peak is over half a perfect crystal's. Glassy ones have 0.15 to 0.4 of it, and some lie between.", "The hybrid's gaps of these glasses can miss those of real films by about 2 eV either way. Silica's is 9.9 eV against a measured 8.9 (Afanas'ev and Stesmans, 2000), and MgO's barriers on GaN are 2.3 eV for holes and 0.1 for electrons, against a measured 1.2 and 2.8 (Supardan and colleagues, 2019)."], "quench_ps": 13.8, "partly_crystallised": false, "strongest_bragg_peak_of_the_cations": 0.198, "barriers_ev": {"electrons": 1.447, "holes": 0.183}, "r2scan_gap_at_one_k_point_ev": 1.582, "largest_force_left_ev_angstrom": 0.224, "structure_from_learned_potential": {"lattice_angstrom": [[9.567, 5.524, 0.0], [-9.567, 5.524, 0.0], [0.0, 0.0, 47.029]], "sites_fractional": [["Ga", 0.9958, 0.503, 0.5977], ["Ga", 0.1701, 0.8403, 0.5994], ["Ga", 0.0034, 0.0091, 0.5981], ["Ga", 0.167, 0.3426, 0.599], ["Ga", 0.3384, 0.6723, 0.5988], ["Ga", 0.3304, 0.1668, 0.5938], ["Ga", 0.4953, 0.493, 0.5967], ["Ga", 0.6716, 0.8304, 0.5987], ["Ga", 0.4995, 0.0006, 0.5957], ["Ga", 0.6586, 0.33, 0.5915], ["Ga", 0.8315, 0.6686, 0.589], ["Ga", 0.8382, 0.1754, 0.5972], ["N", 0.1672, 0.6713, 0.5853], ["N", 0.3331, 0.0004, 0.582], ["N", 0.1658, 0.1747, 0.5829], ["N", 0.3342, 0.5045, 0.5838], ["N", 0.5051, 0.834, 0.5835], ["N", 0.4945, 0.3318, 0.58], ["N", 0.6619, 0.6624, 0.5822], ["N", 0.8351, 0.0041, 0.5842], ["N", 0.6687, 0.167, 0.5822], ["N", 0.83, 0.5001, 0.5821], ["N", 0.0004, 0.8373, 0.5838], ["N", 0.0007, 0.3404, 0.583], ["Ga", 0.1676, 0.6678, 0.5427], ["Ga", 0.3335, 0.9998, 0.5411], ["Ga", 0.1663, 0.1685, 0.5415], ["Ga", 0.3327, 0.5004, 0.5422], ["Ga", 0.5004, 0.8326, 0.542], ["Ga", 0.4984, 0.3334, 0.5397], ["Ga", 0.6638, 0.6662, 0.5405], ["Ga", 0.8334, 0.0005, 0.5423], ["Ga", 0.6671, 0.1652, 0.5409], ["Ga", 0.834, 0.499, 0.54], ["Ga", 0.0028, 0.8363, 0.5411], ["Ga", 0.0005, 0.3339, 0.5417], ["N", 0.0, 0.5, 0.5278], ["N", 0.1667, 0.8333, 0.5278], ["N", 0.0, 0.0, 0.5278], ["N", 0.1667, 0.3333, 0.5278], ["N", 0.3333, 0.6667, 0.5278], ["N", 0.3333, 0.1667, 0.5278], ["N", 0.5, 0.5, 0.5278], ["N", 0.6667, 0.8333, 0.5278], ["N", 0.5, 0.0, 0.5278], ["N", 0.6667, 0.3333, 0.5278], ["N", 0.8333, 0.6667, 0.5278], ["N", 0.8333, 0.1667, 0.5278], ["Ga", 0.0, 0.5, 0.4861], ["Ga", 0.1667, 0.8333, 0.4861], ["Ga", 0.0, 0.0, 0.4861], ["Ga", 0.1667, 0.3333, 0.4861], ["Ga", 0.3333, 0.6667, 0.4861], ["Ga", 0.3333, 0.1667, 0.4861], ["Ga", 0.5, 0.5, 0.4861], ["Ga", 0.6667, 0.8333, 0.4861], ["Ga", 0.5, 0.0, 0.4861], ["Ga", 0.6667, 0.3333, 0.4861], ["Ga", 0.8333, 0.6667, 0.4861], ["Ga", 0.8333, 0.1667, 0.4861], ["N", 0.1667, 0.6667, 0.4725], ["N", 0.3333, 1.0, 0.4725], ["N", 0.1667, 0.1667, 0.4725], ["N", 0.3333, 0.5, 0.4725], ["N", 0.5, 0.8333, 0.4725], ["N", 0.5, 0.3333, 0.4725], ["N", 0.6667, 0.6667, 0.4725], ["N", 0.8333, 1.0, 0.4725], ["N", 0.6667, 0.1667, 0.4725], ["N", 0.8333, 0.5, 0.4725], ["N", 0.0, 0.8333, 0.4725], ["N", 1.0, 0.3333, 0.4725], ["Ga", 0.1667, 0.6667, 0.4309], ["Ga", 0.3333, 1.0, 0.4309], ["Ga", 0.1667, 0.1667, 0.4309], ["Ga", 0.3333, 0.5, 0.4309], ["Ga", 0.5, 0.8333, 0.4309], ["Ga", 0.5, 0.3333, 0.4309], ["Ga", 0.6667, 0.6667, 0.4309], ["Ga", 0.8333, 1.0, 0.4309], ["Ga", 0.6667, 0.1667, 0.4309], ["Ga", 0.8333, 0.5, 0.4309], ["Ga", 0.0, 0.8333, 0.4309], ["Ga", 1.0, 0.3333, 0.4309], ["N", 0.0, 0.5, 0.4173], ["N", 0.1667, 0.8333, 0.4173], ["N", 0.0, 0.0, 0.4173], ["N", 0.1667, 0.3333, 0.4173], ["N", 0.3333, 0.6667, 0.4173], ["N", 0.3333, 0.1667, 0.4173], ["N", 0.5, 0.5, 0.4173], ["N", 0.6667, 0.8333, 0.4173], ["N", 0.5, 0.0, 0.4173], ["N", 0.6667, 0.3333, 0.4173], ["N", 0.8333, 0.6667, 0.4173], ["N", 0.8333, 0.1667, 0.4173], ["Ga", 0.0, 0.5, 0.3757], ["Ga", 0.1667, 0.8333, 0.3757], ["Ga", 0.0, 0.0, 0.3757], ["Ga", 0.1667, 0.3333, 0.3757], ["Ga", 0.3333, 0.6667, 0.3757], ["Ga", 0.3333, 0.1667, 0.3757], ["Ga", 0.5, 0.5, 0.3757], ["Ga", 0.6667, 0.8333, 0.3757], ["Ga", 0.5, 0.0, 0.3757], ["Ga", 0.6667, 0.3333, 0.3757], ["Ga", 0.8333, 0.6667, 0.3757], ["Ga", 0.8333, 0.1667, 0.3757], ["N", 0.1667, 0.6667, 0.3621], ["N", 0.3333, 1.0, 0.3621], ["N", 0.1667, 0.1667, 0.3621], ["N", 0.3333, 0.5, 0.3621], ["N", 0.5, 0.8333, 0.3621], ["N", 0.5, 0.3333, 0.3621], ["N", 0.6667, 0.6667, 0.3621], ["N", 0.8333, 1.0, 0.3621], ["N", 0.6667, 0.1667, 0.3621], ["N", 0.8333, 0.5, 0.3621], ["N", 0.0, 0.8333, 0.3621], ["N", 1.0, 0.3333, 0.3621], ["H", 0.3333, 1.0, 0.3404], ["H", 0.1667, 0.1667, 0.3404], ["H", 0.3333, 0.5, 0.3404], ["H", 0.5, 0.8333, 0.3404], ["H", 0.6667, 0.6667, 0.3404], ["H", 0.6667, 0.1667, 0.3404], ["H", 0.8333, 0.5, 0.3404], ["H", 0.0, 0.8333, 0.3404], ["H", 1.0, 0.3333, 0.3404], ["Ga", 0.0068, 0.4967, 0.9981], ["Ga", 0.1472, 0.8223, 0.999], ["Ga", 0.0037, 0.0073, 0.0013], ["Ga", 0.1753, 0.3274, 0.9997], ["Ga", 0.3348, 0.6791, 0.0004], ["Ga", 0.327, 0.1453, 0.9953], ["Ga", 0.5031, 0.497, 0.0057], ["Ga", 0.6673, 0.8268, 0.0019], ["Ga", 0.5066, 0.9974, 0.9986], ["Ga", 0.6692, 0.3394, 0.9944], ["Ga", 0.8578, 0.6727, 0.9987], ["Ga", 0.8318, 0.1657, 0.0066], ["N", 0.163, 0.6643, 0.014], ["N", 0.3317, 0.9856, 0.0125], ["N", 0.1755, 0.1656, 0.0141], ["N", 0.337, 0.5059, 0.0125], ["N", 0.5048, 0.8332, 0.0148], ["N", 0.4948, 0.3235, 0.0113], ["N", 0.6767, 0.6604, 0.0134], ["N", 0.8316, 0.9986, 0.0146], ["N", 0.6674, 0.1727, 0.0131], ["N", 0.8387, 0.4972, 0.0122], ["N", 0.0002, 0.8428, 0.0164], ["N", 0.0065, 0.3294, 0.0129], ["Ga", 0.1657, 0.667, 0.0552], ["Ga", 0.3325, 0.9977, 0.054], ["Ga", 0.1688, 0.1662, 0.0551], ["Ga", 0.3329, 0.5012, 0.0554], ["Ga", 0.5002, 0.834, 0.0556], ["Ga", 0.499, 0.329, 0.0543], ["Ga", 0.6698, 0.6667, 0.0556], ["Ga", 0.8337, 0.9989, 0.0563], ["Ga", 0.6647, 0.1677, 0.0552], ["Ga", 0.8335, 0.4991, 0.054], ["Ga", 0.0005, 0.8343, 0.0564], ["Ga", 0.0022, 0.3349, 0.0555], ["N", 0.0, 0.5, 0.0688], ["N", 0.1667, 0.8333, 0.0688], ["N", 0.0, 0.0, 0.0688], ["N", 0.1667, 0.3333, 0.0688], ["N", 0.3333, 0.6667, 0.0688], ["N", 0.3333, 0.1667, 0.0688], ["N", 0.5, 0.5, 0.0688], ["N", 0.6667, 0.8333, 0.0688], ["N", 0.5, 0.0, 0.0688], ["N", 0.6667, 0.3333, 0.0688], ["N", 0.8333, 0.6667, 0.0688], ["N", 0.8333, 0.1667, 0.0688], ["Ga", 0.0, 0.5, 0.1104], ["Ga", 0.1667, 0.8333, 0.1104], ["Ga", 0.0, 0.0, 0.1104], ["Ga", 0.1667, 0.3333, 0.1104], ["Ga", 0.3333, 0.6667, 0.1104], ["Ga", 0.3333, 0.1667, 0.1104], ["Ga", 0.5, 0.5, 0.1104], ["Ga", 0.6667, 0.8333, 0.1104], ["Ga", 0.5, 0.0, 0.1104], ["Ga", 0.6667, 0.3333, 0.1104], ["Ga", 0.8333, 0.6667, 0.1104], ["Ga", 0.8333, 0.1667, 0.1104], ["N", 0.1667, 0.6667, 0.1241], ["N", 0.3333, 1.0, 0.1241], ["N", 0.1667, 0.1667, 0.1241], ["N", 0.3333, 0.5, 0.1241], ["N", 0.5, 0.8333, 0.1241], ["N", 0.5, 0.3333, 0.1241], ["N", 0.6667, 0.6667, 0.1241], ["N", 0.8333, 1.0, 0.1241], ["N", 0.6667, 0.1667, 0.1241], ["N", 0.8333, 0.5, 0.1241], ["N", 0.0, 0.8333, 0.1241], ["N", 1.0, 0.3333, 0.1241], ["Ga", 0.1667, 0.6667, 0.1657], ["Ga", 0.3333, 1.0, 0.1657], ["Ga", 0.1667, 0.1667, 0.1657], ["Ga", 0.3333, 0.5, 0.1657], ["Ga", 0.5, 0.8333, 0.1657], ["Ga", 0.5, 0.3333, 0.1657], ["Ga", 0.6667, 0.6667, 0.1657], ["Ga", 0.8333, 1.0, 0.1657], ["Ga", 0.6667, 0.1667, 0.1657], ["Ga", 0.8333, 0.5, 0.1657], ["Ga", 0.0, 0.8333, 0.1657], ["Ga", 1.0, 0.3333, 0.1657], ["N", 0.0, 0.5, 0.1793], ["N", 0.1667, 0.8333, 0.1793], ["N", 0.0, 0.0, 0.1793], ["N", 0.1667, 0.3333, 0.1793], ["N", 0.3333, 0.6667, 0.1793], ["N", 0.3333, 0.1667, 0.1793], ["N", 0.5, 0.5, 0.1793], ["N", 0.6667, 0.8333, 0.1793], ["N", 0.5, 0.0, 0.1793], ["N", 0.6667, 0.3333, 0.1793], ["N", 0.8333, 0.6667, 0.1793], ["N", 0.8333, 0.1667, 0.1793], ["Ga", 0.0, 0.5, 0.2209], ["Ga", 0.1667, 0.8333, 0.2209], ["Ga", 0.0, 0.0, 0.2209], ["Ga", 0.1667, 0.3333, 0.2209], ["Ga", 0.3333, 0.6667, 0.2209], ["Ga", 0.3333, 0.1667, 0.2209], ["Ga", 0.5, 0.5, 0.2209], ["Ga", 0.6667, 0.8333, 0.2209], ["Ga", 0.5, 0.0, 0.2209], ["Ga", 0.6667, 0.3333, 0.2209], ["Ga", 0.8333, 0.6667, 0.2209], ["Ga", 0.8333, 0.1667, 0.2209], ["N", 0.1667, 0.6667, 0.2345], ["N", 0.3333, 1.0, 0.2345], ["N", 0.1667, 0.1667, 0.2345], ["N", 0.3333, 0.5, 0.2345], ["N", 0.5, 0.8333, 0.2345], ["N", 0.5, 0.3333, 0.2345], ["N", 0.6667, 0.6667, 0.2345], ["N", 0.8333, 1.0, 0.2345], ["N", 0.6667, 0.1667, 0.2345], ["N", 0.8333, 0.5, 0.2345], ["N", 0.0, 0.8333, 0.2345], ["N", 1.0, 0.3333, 0.2345], ["H", 0.3333, 1.0, 0.2562], ["H", 0.1667, 0.1667, 0.2562], ["H", 0.3333, 0.5, 0.2562], ["H", 0.5, 0.8333, 0.2562], ["H", 0.6667, 0.6667, 0.2562], ["H", 0.6667, 0.1667, 0.2562], ["H", 0.8333, 0.5, 0.2562], ["H", 0.0, 0.8333, 0.2562], ["H", 1.0, 0.3333, 0.2562], ["O", 0.1323, 0.2615, 0.7154], ["N", 0.1716, 0.4454, 0.894], ["Tb", 0.5124, 0.6387, 0.6631], ["O", 0.9374, 0.2408, 0.9137], ["Tb", 0.8734, 0.5153, 0.9376], ["O", 0.6653, 0.1495, 0.687], ["O", 0.9717, 0.2655, 0.8618], ["P", 0.3202, 0.4997, 0.775], ["O", 0.1809, 0.0324, 0.6812], ["O", 0.7034, 0.6436, 0.6865], ["Tb", 0.855, 0.8504, 0.941], ["N", 0.5183, 0.8295, 0.691], ["O", 0.3272, 0.7121, 0.9617], ["O", 0.9652, 0.1212, 0.8086], ["Tb", 0.0381, 0.1402, 0.761], ["O", 0.9748, 0.3706, 0.6881], ["O", 0.5692, 0.189, 0.8007], ["Tb", 0.8762, 0.852, 0.6678], ["N", 0.5992, 0.1758, 0.8821], ["P", 0.5573, 0.3191, 0.7926], ["P", 0.7864, 0.6228, 0.7119], ["O", 0.2183, 0.3539, 0.7873], ["N", 0.3579, 0.0867, 0.8552], ["Tb", 0.2332, 0.5087, 0.9408], ["Tb", 0.5393, 0.2454, 0.7197], ["O", 0.091, 0.7225, 0.89], ["P", 0.4683, 0.2106, 0.8751], ["O", 0.0509, 0.9387, 0.9109], ["O", 0.5683, 0.3433, 0.7611], ["Tb", 0.7817, 0.3484, 0.664], ["O", 0.8855, 0.8764, 0.7947], ["O", 0.7982, 0.6499, 0.9131], ["O", 0.1555, 0.0303, 0.7579], ["N", 0.8431, 0.9228, 0.8477], ["Tb", 0.6842, 0.771, 0.7714], ["N", 0.6708, 0.3603, 0.9546], ["O", 0.4498, 0.5899, 0.9259], ["Tb", 0.1454, 0.55, 0.6614], ["O", 0.0837, 0.9922, 0.829], ["N", 0.2944, 0.4966, 0.7413], ["Tb", 0.6777, 0.9937, 0.6547], ["O", 0.6129, 0.3067, 0.6301], ["O", 0.913, 0.6081, 0.8527], ["N", 0.93, 0.4485, 0.8891], ["Tb", 0.5257, 0.8228, 0.9343], ["O", 0.2044, 0.7235, 0.6962], ["P", 0.9439, 0.9771, 0.82], ["N", 0.1824, 0.8861, 0.6388], ["O", 0.3619, 0.6929, 0.8788], ["Tb", 0.5072, 0.505, 0.8307], ["O", 0.8433, 0.1919, 0.6372], ["Tb", 0.1635, 0.921, 0.7221], ["Tb", 0.7498, 0.1506, 0.7867], ["P", 0.3777, 0.779, 0.7886], ["O", 0.0002, 0.0374, 0.9629], ["O", 0.8444, 0.3124, 0.8183], ["O", 0.1478, 0.3681, 0.6372], ["Tb", 0.5728, 0.5257, 0.903], ["O", 0.3907, 0.9179, 0.9126], ["N", 0.2977, 0.0741, 0.9566], ["P", 0.2506, 0.5549, 0.8674], ["O", 0.0302, 0.4821, 0.9593], ["N", 0.6465, 0.6781, 0.8653], ["O", 0.4729, 0.5467, 0.7818], ["Tb", 0.9082, 0.7908, 0.8766], ["N", 0.3436, 0.8699, 0.8081], ["O", 0.5026, 0.9925, 0.6344], ["N", 0.2748, 0.6095, 0.7886], ["N", 0.6984, 0.8119, 0.638], ["Tb", 0.7383, 0.3688, 0.8494], ["O", 0.4121, 0.2847, 0.8042], ["Tb", 0.0269, 0.2116, 0.6686], ["O", 0.9388, 0.7565, 0.7063], ["Tb", 0.1786, 0.1525, 0.9334], ["O", 0.7073, 0.2019, 0.7434], ["O", 0.7405, 0.9171, 0.9113], ["O", 0.5233, 0.3016, 0.6756], ["Tb", 0.0629, 0.3783, 0.8162], ["O", 0.3987, 0.2222, 0.9047], ["P", 0.1857, 0.0286, 0.6477], ["O", 0.3875, 0.0099, 0.7157], ["P", 0.483, 0.3122, 0.6452], ["O", 0.7349, 0.6566, 0.7397], ["P", 0.6663, 0.8112, 0.8472], ["N", 0.9926, 0.7335, 0.9643], ["O", 0.9627, 0.5077, 0.6363], ["Tb", 0.4127, 0.9163, 0.8655], ["N", 0.1295, 0.5726, 0.8502], ["Tb", 0.6706, 0.0087, 0.7204], ["O", 0.6663, 0.7984, 0.9642], ["O", 0.3022, 0.4914, 0.6902], ["P", 0.0232, 0.5927, 0.8704], ["P", 0.0041, 0.3483, 0.8902], ["O", 0.3453, 0.6757, 0.6386], ["O", 0.6662, 0.4505, 0.809], ["Tb", 0.9057, 0.3829, 0.7313], ["Tb", 0.3678, 0.9142, 0.6711], ["O", 0.8461, 0.0146, 0.6873], ["O", 0.2978, 0.4831, 0.8454], ["N", 0.5413, 0.373, 0.8639], ["N", 0.4878, 0.4524, 0.6361], ["Tb", 0.3584, 0.7117, 0.7225], ["N", 0.605, 0.911, 0.8537], ["O", 0.216, 0.3297, 0.9613], ["N", 0.4936, 0.8312, 0.7637], ["O", 0.9648, 0.3045, 0.7687], ["N", 0.3351, 0.1695, 0.6357], ["Tb", 0.7702, 0.0712, 0.8815], ["Tb", 0.1861, 0.8598, 0.9328], ["Tb", 0.2943, 0.0508, 0.8109], ["O", 0.389, 0.3441, 0.7172], ["O", 0.6178, 0.7465, 0.8164], ["O", 0.5614, 0.0094, 0.9613], ["Tb", 0.5185, 0.1474, 0.9343], ["P", 0.2838, 0.3916, 0.7162], ["N", 0.0463, 0.0344, 0.6382], ["O", 0.8014, 0.0009, 0.7556], ["N", 0.784, 0.4768, 0.71]]}, "structure_after_r2scan": {"lattice_angstrom": [[9.567, 5.524, 0.0], [-9.567, 5.524, 0.0], [0.0, 0.0, 47.029]], "sites_fractional": [["Ga", 0.9947, 0.5019, 0.5985], ["Ga", 0.1681, 0.8404, 0.5999], ["Ga", 0.0022, 0.0095, 0.5981], ["Ga", 0.1646, 0.3421, 0.5986], ["Ga", 0.3362, 0.6712, 0.5996], ["Ga", 0.3296, 0.1666, 0.5942], ["Ga", 0.4939, 0.4926, 0.5969], ["Ga", 0.669, 0.8275, 0.5989], ["Ga", 0.4975, 0.9992, 0.5954], ["Ga", 0.657, 0.3292, 0.5924], ["Ga", 0.8304, 0.6677, 0.5895], ["Ga", 0.8374, 0.176, 0.5974], ["N", 0.1656, 0.671, 0.5858], ["N", 0.3311, 1.0, 0.5821], ["N", 0.1655, 0.1746, 0.5828], ["N", 0.333, 0.5046, 0.5839], ["N", 0.5029, 0.8323, 0.5836], ["N", 0.4935, 0.331, 0.5802], ["N", 0.6608, 0.6613, 0.5822], ["N", 0.8331, 0.0034, 0.5845], ["N", 0.6672, 0.1669, 0.5824], ["N", 0.8286, 0.4989, 0.5826], ["N", 0.9991, 0.8372, 0.5839], ["N", 0.9986, 0.3403, 0.5828], ["Ga", 0.1674, 0.6677, 0.5431], ["Ga", 0.3332, 0.9997, 0.5412], ["Ga", 0.1664, 0.1687, 0.5416], ["Ga", 0.3326, 0.5006, 0.5423], ["Ga", 0.5001, 0.8321, 0.5422], ["Ga", 0.4984, 0.3332, 0.5399], ["Ga", 0.6637, 0.6661, 0.5407], ["Ga", 0.8332, 0.0005, 0.5425], ["Ga", 0.6671, 0.1654, 0.5411], ["Ga", 0.8338, 0.4988, 0.5405], ["Ga", 0.0026, 0.8362, 0.5414], ["Ga", 0.0001, 0.334, 0.5418], ["N", 0.0, 0.5, 0.5278], ["N", 0.1667, 0.8333, 0.5278], ["N", 0.0, 0.0, 0.5278], ["N", 0.1667, 0.3333, 0.5278], ["N", 0.3333, 0.6667, 0.5278], ["N", 0.3333, 0.1667, 0.5278], ["N", 0.5, 0.5, 0.5278], ["N", 0.6667, 0.8333, 0.5278], ["N", 0.5, 0.0, 0.5278], ["N", 0.6667, 0.3333, 0.5278], ["N", 0.8333, 0.6667, 0.5278], ["N", 0.8333, 0.1667, 0.5278], ["Ga", 0.0, 0.5, 0.4861], ["Ga", 0.1667, 0.8333, 0.4861], ["Ga", 0.0, 0.0, 0.4861], ["Ga", 0.1667, 0.3333, 0.4861], ["Ga", 0.3333, 0.6667, 0.4861], ["Ga", 0.3333, 0.1667, 0.4861], ["Ga", 0.5, 0.5, 0.4861], ["Ga", 0.6667, 0.8333, 0.4861], ["Ga", 0.5, 0.0, 0.4861], ["Ga", 0.6667, 0.3333, 0.4861], ["Ga", 0.8333, 0.6667, 0.4861], ["Ga", 0.8333, 0.1667, 0.4861], ["N", 0.1667, 0.6667, 0.4725], ["N", 0.3333, 1.0, 0.4725], ["N", 0.1667, 0.1667, 0.4725], ["N", 0.3333, 0.5, 0.4725], ["N", 0.5, 0.8333, 0.4725], ["N", 0.5, 0.3333, 0.4725], ["N", 0.6667, 0.6667, 0.4725], ["N", 0.8333, 1.0, 0.4725], ["N", 0.6667, 0.1667, 0.4725], ["N", 0.8333, 0.5, 0.4725], ["N", 0.0, 0.8333, 0.4725], ["N", 1.0, 0.3333, 0.4725], ["Ga", 0.1667, 0.6667, 0.4309], ["Ga", 0.3333, 1.0, 0.4309], ["Ga", 0.1667, 0.1667, 0.4309], ["Ga", 0.3333, 0.5, 0.4309], ["Ga", 0.5, 0.8333, 0.4309], ["Ga", 0.5, 0.3333, 0.4309], ["Ga", 0.6667, 0.6667, 0.4309], ["Ga", 0.8333, 1.0, 0.4309], ["Ga", 0.6667, 0.1667, 0.4309], ["Ga", 0.8333, 0.5, 0.4309], ["Ga", 0.0, 0.8333, 0.4309], ["Ga", 1.0, 0.3333, 0.4309], ["N", 0.0, 0.5, 0.4173], ["N", 0.1667, 0.8333, 0.4173], ["N", 0.0, 0.0, 0.4173], ["N", 0.1667, 0.3333, 0.4173], ["N", 0.3333, 0.6667, 0.4173], ["N", 0.3333, 0.1667, 0.4173], ["N", 0.5, 0.5, 0.4173], ["N", 0.6667, 0.8333, 0.4173], ["N", 0.5, 0.0, 0.4173], ["N", 0.6667, 0.3333, 0.4173], ["N", 0.8333, 0.6667, 0.4173], ["N", 0.8333, 0.1667, 0.4173], ["Ga", 0.0, 0.5, 0.3757], ["Ga", 0.1667, 0.8333, 0.3757], ["Ga", 0.0, 0.0, 0.3757], ["Ga", 0.1667, 0.3333, 0.3757], ["Ga", 0.3333, 0.6667, 0.3757], ["Ga", 0.3333, 0.1667, 0.3757], ["Ga", 0.5, 0.5, 0.3757], ["Ga", 0.6667, 0.8333, 0.3757], ["Ga", 0.5, 0.0, 0.3757], ["Ga", 0.6667, 0.3333, 0.3757], ["Ga", 0.8333, 0.6667, 0.3757], ["Ga", 0.8333, 0.1667, 0.3757], ["N", 0.1667, 0.6667, 0.3621], ["N", 0.3333, 1.0, 0.3621], ["N", 0.1667, 0.1667, 0.3621], ["N", 0.3333, 0.5, 0.3621], ["N", 0.5, 0.8333, 0.3621], ["N", 0.5, 0.3333, 0.3621], ["N", 0.6667, 0.6667, 0.3621], ["N", 0.8333, 1.0, 0.3621], ["N", 0.6667, 0.1667, 0.3621], ["N", 0.8333, 0.5, 0.3621], ["N", 0.0, 0.8333, 0.3621], ["N", 1.0, 0.3333, 0.3621], ["H", 0.3333, 1.0, 0.3404], ["H", 0.1667, 0.1667, 0.3404], ["H", 0.3333, 0.5, 0.3404], ["H", 0.5, 0.8333, 0.3404], ["H", 0.6667, 0.6667, 0.3404], ["H", 0.6667, 0.1667, 0.3404], ["H", 0.8333, 0.5, 0.3404], ["H", 0.0, 0.8333, 0.3404], ["H", 1.0, 0.3333, 0.3404], ["Ga", 0.0047, 0.4973, 0.9983], ["Ga", 0.1459, 0.8222, 0.9986], ["Ga", 0.0016, 0.0063, 0.0008], ["Ga", 0.1753, 0.3287, 0.9997], ["Ga", 0.3333, 0.6787, 0.0004], ["Ga", 0.3233, 0.145, 0.995], ["Ga", 0.502, 0.4971, 0.005], ["Ga", 0.6651, 0.8273, 0.0014], ["Ga", 0.5039, 0.9983, 0.9989], ["Ga", 0.6676, 0.3389, 0.9947], ["Ga", 0.8569, 0.6735, 0.9982], ["Ga", 0.8313, 0.1658, 0.0059], ["N", 0.1619, 0.6648, 0.0141], ["N", 0.3297, 0.9866, 0.0125], ["N", 0.1726, 0.1653, 0.014], ["N", 0.3367, 0.5067, 0.0128], ["N", 0.5033, 0.834, 0.0147], ["N", 0.493, 0.3235, 0.0114], ["N", 0.6756, 0.6615, 0.013], ["N", 0.8302, 0.9985, 0.0144], ["N", 0.6671, 0.1723, 0.0132], ["N", 0.8372, 0.4978, 0.0125], ["N", 0.9996, 0.8434, 0.0163], ["N", 0.0057, 0.3298, 0.0129], ["Ga", 0.1655, 0.6672, 0.055], ["Ga", 0.3321, 0.9977, 0.0539], ["Ga", 0.1684, 0.166, 0.0549], ["Ga", 0.333, 0.5015, 0.0552], ["Ga", 0.5, 0.834, 0.0554], ["Ga", 0.4986, 0.3291, 0.0541], ["Ga", 0.6698, 0.6666, 0.0552], ["Ga", 0.8335, 0.999, 0.0559], ["Ga", 0.6649, 0.1678, 0.055], ["Ga", 0.8334, 0.4994, 0.0539], ["Ga", 0.0004, 0.8345, 0.0562], ["Ga", 0.0021, 0.3348, 0.0552], ["N", 0.0, 0.5, 0.0688], ["N", 0.1667, 0.8333, 0.0688], ["N", 0.0, 0.0, 0.0688], ["N", 0.1667, 0.3333, 0.0688], ["N", 0.3333, 0.6667, 0.0688], ["N", 0.3333, 0.1667, 0.0688], ["N", 0.5, 0.5, 0.0688], ["N", 0.6667, 0.8333, 0.0688], ["N", 0.5, 0.0, 0.0688], ["N", 0.6667, 0.3333, 0.0688], ["N", 0.8333, 0.6667, 0.0688], ["N", 0.8333, 0.1667, 0.0688], ["Ga", 0.0, 0.5, 0.1104], ["Ga", 0.1667, 0.8333, 0.1104], ["Ga", 0.0, 0.0, 0.1104], ["Ga", 0.1667, 0.3333, 0.1104], ["Ga", 0.3333, 0.6667, 0.1104], ["Ga", 0.3333, 0.1667, 0.1104], ["Ga", 0.5, 0.5, 0.1104], ["Ga", 0.6667, 0.8333, 0.1104], ["Ga", 0.5, 0.0, 0.1104], ["Ga", 0.6667, 0.3333, 0.1104], ["Ga", 0.8333, 0.6667, 0.1104], ["Ga", 0.8333, 0.1667, 0.1104], ["N", 0.1667, 0.6667, 0.1241], ["N", 0.3333, 1.0, 0.1241], ["N", 0.1667, 0.1667, 0.1241], ["N", 0.3333, 0.5, 0.1241], ["N", 0.5, 0.8333, 0.1241], ["N", 0.5, 0.3333, 0.1241], ["N", 0.6667, 0.6667, 0.1241], ["N", 0.8333, 1.0, 0.1241], ["N", 0.6667, 0.1667, 0.1241], ["N", 0.8333, 0.5, 0.1241], ["N", 0.0, 0.8333, 0.1241], ["N", 1.0, 0.3333, 0.1241], ["Ga", 0.1667, 0.6667, 0.1657], ["Ga", 0.3333, 1.0, 0.1657], ["Ga", 0.1667, 0.1667, 0.1657], ["Ga", 0.3333, 0.5, 0.1657], ["Ga", 0.5, 0.8333, 0.1657], ["Ga", 0.5, 0.3333, 0.1657], ["Ga", 0.6667, 0.6667, 0.1657], ["Ga", 0.8333, 1.0, 0.1657], ["Ga", 0.6667, 0.1667, 0.1657], ["Ga", 0.8333, 0.5, 0.1657], ["Ga", 0.0, 0.8333, 0.1657], ["Ga", 1.0, 0.3333, 0.1657], ["N", 0.0, 0.5, 0.1793], ["N", 0.1667, 0.8333, 0.1793], ["N", 0.0, 0.0, 0.1793], ["N", 0.1667, 0.3333, 0.1793], ["N", 0.3333, 0.6667, 0.1793], ["N", 0.3333, 0.1667, 0.1793], ["N", 0.5, 0.5, 0.1793], ["N", 0.6667, 0.8333, 0.1793], ["N", 0.5, 0.0, 0.1793], ["N", 0.6667, 0.3333, 0.1793], ["N", 0.8333, 0.6667, 0.1793], ["N", 0.8333, 0.1667, 0.1793], ["Ga", 0.0, 0.5, 0.2209], ["Ga", 0.1667, 0.8333, 0.2209], ["Ga", 0.0, 0.0, 0.2209], ["Ga", 0.1667, 0.3333, 0.2209], ["Ga", 0.3333, 0.6667, 0.2209], ["Ga", 0.3333, 0.1667, 0.2209], ["Ga", 0.5, 0.5, 0.2209], ["Ga", 0.6667, 0.8333, 0.2209], ["Ga", 0.5, 0.0, 0.2209], ["Ga", 0.6667, 0.3333, 0.2209], ["Ga", 0.8333, 0.6667, 0.2209], ["Ga", 0.8333, 0.1667, 0.2209], ["N", 0.1667, 0.6667, 0.2345], ["N", 0.3333, 1.0, 0.2345], ["N", 0.1667, 0.1667, 0.2345], ["N", 0.3333, 0.5, 0.2345], ["N", 0.5, 0.8333, 0.2345], ["N", 0.5, 0.3333, 0.2345], ["N", 0.6667, 0.6667, 0.2345], ["N", 0.8333, 1.0, 0.2345], ["N", 0.6667, 0.1667, 0.2345], ["N", 0.8333, 0.5, 0.2345], ["N", 0.0, 0.8333, 0.2345], ["N", 1.0, 0.3333, 0.2345], ["H", 0.3333, 1.0, 0.2562], ["H", 0.1667, 0.1667, 0.2562], ["H", 0.3333, 0.5, 0.2562], ["H", 0.5, 0.8333, 0.2562], ["H", 0.6667, 0.6667, 0.2562], ["H", 0.6667, 0.1667, 0.2562], ["H", 0.8333, 0.5, 0.2562], ["H", 0.0, 0.8333, 0.2562], ["H", 1.0, 0.3333, 0.2562], ["O", 0.1165, 0.2551, 0.7206], ["N", 0.1872, 0.4668, 0.8919], ["Tb", 0.5061, 0.6344, 0.6649], ["O", 0.9923, 0.2549, 0.9177], ["Tb", 0.8687, 0.5156, 0.9369], ["O", 0.6488, 0.1403, 0.6861], ["O", 0.9974, 0.251, 0.865], ["P", 0.3149, 0.5198, 0.7711], ["O", 0.1764, 0.037, 0.6812], ["O", 0.6971, 0.6371, 0.687], ["Tb", 0.8438, 0.8589, 0.9383], ["N", 0.5119, 0.8247, 0.6927], ["O", 0.3227, 0.71, 0.962], ["O", 0.0333, 0.1211, 0.8128], ["Tb", 0.035, 0.1342, 0.7634], ["O", 0.966, 0.362, 0.6898], ["O", 0.565, 0.2017, 0.8021], ["Tb", 0.8739, 0.8488, 0.6674], ["N", 0.5799, 0.178, 0.8818], ["P", 0.5465, 0.3255, 0.7915], ["P", 0.7826, 0.6179, 0.7121], ["O", 0.2071, 0.3781, 0.7836], ["N", 0.3389, 0.0925, 0.8554], ["Tb", 0.2265, 0.5072, 0.9401], ["Tb", 0.5304, 0.2365, 0.7197], ["O", 0.0646, 0.6921, 0.8915], ["P", 0.4501, 0.2163, 0.8749], ["O", 0.0445, 0.9352, 0.9096], ["O", 0.5652, 0.3441, 0.7601], ["Tb", 0.7787, 0.3485, 0.6656], ["O", 0.8867, 0.8824, 0.7941], ["O", 0.7892, 0.6518, 0.9133], ["O", 0.1542, 0.0234, 0.7597], ["N", 0.8422, 0.9283, 0.8471], ["Tb", 0.6853, 0.7732, 0.7712], ["N", 0.6676, 0.3593, 0.9551], ["O", 0.4454, 0.6016, 0.9242], ["Tb", 0.1413, 0.5475, 0.6632], ["O", 0.0582, 0.9212, 0.8327], ["N", 0.2977, 0.513, 0.7366], ["Tb", 0.6772, 0.9949, 0.6539], ["O", 0.6103, 0.3065, 0.6311], ["O", 0.8825, 0.5766, 0.8552], ["N", 0.9221, 0.4174, 0.8898], ["Tb", 0.5183, 0.8296, 0.9333], ["O", 0.1975, 0.7228, 0.6967], ["P", 0.9519, 0.962, 0.8217], ["N", 0.177, 0.8854, 0.6395], ["O", 0.3558, 0.7026, 0.8695], ["Tb", 0.4968, 0.5131, 0.8297], ["O", 0.8421, 0.1932, 0.6373], ["Tb", 0.1539, 0.9195, 0.722], ["Tb", 0.7129, 0.1232, 0.787], ["P", 0.3918, 0.8085, 0.7882], ["O", 0.9951, 0.0363, 0.9627], ["O", 0.8111, 0.2407, 0.8271], ["O", 0.1398, 0.3686, 0.6361], ["Tb", 0.5654, 0.53, 0.9021], ["O", 0.3793, 0.9132, 0.9116], ["N", 0.2889, 0.0725, 0.9567], ["P", 0.2404, 0.5592, 0.8626], ["O", 0.0244, 0.4818, 0.9597], ["N", 0.6422, 0.6852, 0.8651], ["O", 0.4643, 0.5611, 0.7801], ["Tb", 0.9057, 0.7838, 0.8748], ["N", 0.3513, 0.8879, 0.8096], ["O", 0.4985, 0.9894, 0.6338], ["N", 0.2826, 0.6461, 0.7802], ["N", 0.6912, 0.805, 0.6384], ["Tb", 0.7102, 0.3503, 0.8462], ["O", 0.3997, 0.2898, 0.802], ["Tb", 0.0378, 0.217, 0.6699], ["O", 0.9334, 0.7534, 0.7061], ["Tb", 0.1697, 0.1565, 0.9322], ["O", 0.6998, 0.1978, 0.7426], ["O", 0.7363, 0.9432, 0.9111], ["O", 0.5158, 0.3057, 0.6764], ["Tb", 0.0421, 0.342, 0.819], ["O", 0.3861, 0.2302, 0.9048], ["P", 0.182, 0.0292, 0.6477], ["O", 0.3774, 0.9953, 0.7172], ["P", 0.4803, 0.3135, 0.6456], ["O", 0.7337, 0.652, 0.74], ["P", 0.6662, 0.8195, 0.8468], ["N", 0.9879, 0.7316, 0.9646], ["O", 0.9607, 0.5085, 0.6371], ["Tb", 0.4107, 0.9282, 0.8642], ["N", 0.1026, 0.5551, 0.8481], ["Tb", 0.6805, 0.0095, 0.7192], ["O", 0.6599, 0.8022, 0.9636], ["O", 0.2715, 0.4379, 0.6861], ["P", 0.999, 0.5639, 0.8712], ["P", 0.0257, 0.3449, 0.8914], ["O", 0.3412, 0.6752, 0.6395], ["O", 0.6555, 0.4584, 0.8076], ["Tb", 0.9026, 0.3781, 0.734], ["Tb", 0.3666, 0.912, 0.6711], ["O", 0.8453, 0.0134, 0.6868], ["O", 0.2798, 0.4804, 0.8405], ["N", 0.5242, 0.3757, 0.8629], ["N", 0.4858, 0.4531, 0.6361], ["Tb", 0.3555, 0.743, 0.7269], ["N", 0.607, 0.9215, 0.8527], ["O", 0.224, 0.3351, 0.9619], ["N", 0.522, 0.8764, 0.7666], ["O", 0.9361, 0.2857, 0.7744], ["N", 0.3333, 0.1685, 0.636], ["Tb", 0.7665, 0.0906, 0.8782], ["Tb", 0.1746, 0.858, 0.932], ["Tb", 0.2773, 0.052, 0.8112], ["O", 0.3711, 0.3282, 0.7207], ["O", 0.6175, 0.7535, 0.816], ["O", 0.551, 0.0124, 0.9614], ["Tb", 0.5079, 0.15, 0.934], ["P", 0.2708, 0.3808, 0.7166], ["N", 0.0434, 0.0357, 0.638], ["O", 0.8056, 0.0016, 0.7556], ["N", 0.7839, 0.4737, 0.7104]]}, "definitions": "The barrier for holes is the channel's valence edge less the insulator's, and that for electrons is the insulator's conduction edge less the channel's. By our own rule, the glass's valence edge passes over one filled level for every 20 anions, which in oxides usually puts it 0.2 to 0.7 eV under the highest, and with nitrogen can put it further. Its conduction edge passes over up to as many empty levels that are spread over fewer than ten atoms.", "run_times": ["r²SCAN and HSE06 on the channel's crystal in our DFT code (4 atoms): 11 s on 16 vCPUs (Intel Xeon).", "melt, quench and vibrations of the glass with PET-MAD, 6 runs (103 atoms): 899 to 2,210 s each on 4 vCPUs (AMD EPYC, Intel Xeon).", "r²SCAN relaxation of the glass in our DFT code, 6 runs (103 atoms): 156 to 499 s each on 16 vCPUs (AMD EPYC, Intel Xeon).", "levels of the glass in our DFT code, once with HSE06 and twice with dielectric-dependent PBE0, 6 runs (103 atoms): 194 to 266 s each on 16 vCPUs (AMD EPYC).", "melt and quench of the insulator on the channel with PET-MAD, 10 runs (286 atoms): 1,397 to 1,764 s each on 16 vCPUs (AMD EPYC).", "r²SCAN relaxation of the stack in our DFT code, 10 runs (376 atoms): 423 to 1,496 s each on 16 vCPUs (AMD EPYC, Intel Xeon)."]}